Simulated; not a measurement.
{"formula": "Ba2InAlSe5", "space_group": "Cmc2_1", "property": "effective masses", "method": {"name": "r²SCAN+rVV10 without spin–orbit coupling or phonons, as the bare bands' conductivity masses, averaged over each edge's carriers at 300 K", "program": "The DFT code and BoltzTraP2 26.3.1", "known_error": "In our tests against HSE06 with spin–orbit coupling, r²SCAN's mean masses were 8% off for the electrons of 12 semiconductors and 13% off for the holes of nine, which were mostly too light."}, "notes": ["A carrier's mass is the harmonic mean over directions.", "The distance to the next band is the least at one k-point, among the states within 0.1 eV of the edge.", "Spin–orbit coupling on its heavy atoms can change the masses markedly.", "The remaining notes are on the crystal's structure and ground state.", "The gap in r²SCAN+rVV10 is typically 20 to 30% too narrow, by our tests."], "values": {"electron_mass_mₑ": 0.34, "electron_masses_by_direction_mₑ": {"along a": 0.21, "along b": 0.44, "along c": 0.55}, "electron_density_of_states_mass_mₑ": 0.35, "effective_density_of_conduction_states_at_300_K_per_cm3": 5.1e+18, "conduction_bottom_at": "Γ", "distance_to_the_next_conduction_band_eV": 0.32, "hole_mass_mₑ": 1.4, "hole_masses_by_direction_mₑ": {"along a": 0.7, "along c": 2.6, "along b": 3.2}, "hole_density_of_states_mass_mₑ": 1.6, "effective_density_of_valence_states_at_300_K_per_cm3": 5.1e+19, "valence_top_at": "Γ", "distance_to_the_next_valence_band_eV": 0.0}, "structure": {"cell": {"a": 4.104, "b": 19.364, "c": 12.904}, "sites": [["Ba", "4a", 0, 0.1153, 0], ["Ba", "4a", 0, 0.1228, 0.3786], ["In", "4a", 0, 0.2214, 0.659], ["Al", "4a", 0, 0.436, 0.2401], ["Se", "4a", 0, 0.0472, 0.638], ["Se", "4a", 0, 0.2855, 0.0193], ["Se", "4a", 0, 0.3163, 0.2999], ["Se", "4a", 0, 0.3543, 0.6879], ["Se", "4a", 0, 0.4957, 0.3986]], "relaxed_in": "r²SCAN+rVV10", "starting_structure": "a calculated one from the Alexandria database"}, "ground_state": {"method": "r²SCAN+rVV10", "program": "dft", "energy_above_hull_meV_per_atom": 35, "magnetic_order": "none"}, "run_times": {"this_property": ["r²SCAN+rVV10 single point with band energies, 6 runs (18 atoms, 20 k-points): from 14 s (bands at 28 k-points) to 2.0 min (bands at 320 k-points) on 16 vCPUs (AMD EPYC), summing to 6.0 min.", "BoltzTraP2, band interpolation and Boltzmann transport (18 atoms, 10 bands, 358 irreducible k-points): 14 s on 4 vCPUs (AMD EPYC).", "Together these used 97 vCPU-minutes."]}}